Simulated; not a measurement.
{"formula": "W2Ir2PtB5", "space_group": "Imm2", "property": "Mössbauer parameters", "of": {"nucleus": "193Ir"}, "method": {"name": "r²SCAN", "program": "dft", "known_error": "These runs use's own PAW data, which differ from the ground state's."}, "notes": ["Spin–orbit coupling is left out, which can move the gradients at and beside W, Ir and Pt. In our tests it moved some heavy elements' by next to nothing, and Bi's in Bi₂Se₃ by over half."], "structure": {"cell": {"a": 2.89, "b": 15.791, "c": 4.719}, "sites": [["W", "4d", 0, 0.3468, 0], ["Ir", "4d", 0, 0.0954, 0.0019], ["Pt", "2a", 0, 0, 0.4973], ["B", "2b", 0, 0.5, 0.6376], ["B", "4d", 0, 0.2215, 0.2012], ["B", "4d", 0, 0.2209, 0.8001]], "relaxed_in": "r²SCAN", "starting_structure": "a calculated one, made by putting other elements into a structure from the Materials Project or the Crystallography Open Database and relaxing it with the learned potential PET-OMat"}, "values": {"sites": {"Ir": {"isomer_shift_mm_per_s": -0.17, "quadrupole_splitting_mm_per_s": 2.23, "Vzz_1e21_V_per_m2": 13.6, "asymmetry": 0.63, "Vzz_axis": "along a"}}}, "ground_state": {"method": "r²SCAN", "program": "dft", "energy_above_hull_meV_per_atom": 17, "magnetic_order": "none"}, "notes_on_the_results": {"notes": ["The parameters are for atoms at rest. Velocities are for the γ ray of 73 keV. The splitting has the sign of eQVzz, for the ground level's tabulated quadrupole moment Q of +751 mb (Stone, IAEA, INDC(NDS)-0833, 2021).", "By Löwdin's projections in the DFT code, Ir's d orbitals hold 7.79 electrons, and dxy + dx²−y² − (dxz + dyz)/2 − dz² is +0.03, with z along the axis of Vzz. These counts move charge from anions to cations, so they compare only between sites with like neighbours, and to about 0.03 electron. A positive imbalance makes Vzz more positive, but uneven p orbitals, which aren't counted, often outweigh it.", "The isomer shift is against Ir metal, from the density at the nucleus by a straight line that is fitted to the measured shifts of 7 sites. So few sites make the known error itself unsure, and five of them are complex ions, which we calculated in salts of our own choice."]}, "run_times": {"this_property": ["r²SCAN single point with electric field gradients (10 atoms, 3,840 k-points): 3.0 min on 4 vCPUs (Intel Xeon).", "r²SCAN single point with electric field gradients on a coarser k-mesh as a check (10 atoms, 1,875 k-points): 45 s on 4 vCPUs (Intel Xeon).", "r²SCAN single point (10 atoms, 972 k-points): 48 s on 4 vCPUs (AMD EPYC).", "Together these used 18 vCPU-minutes."]}}